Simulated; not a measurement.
{"what": "The passage of one Ir atom through monolayer 1H-WSe₂ with no defect, at 4% biaxial tension.", "series": ["Metals through monolayer 1H-WSe₂ with no defect, at 4% biaxial tension (the metal changes)", "Ir through monolayer 1H-WSe₂ with no defect, under biaxial tension (the strain changes)"], "method": "Plane-wave PAW DFT in our DFT code, with a smooth cutoff about 570 eV, Gaussian smearing of 0.01 eV, a dipole correction and a search for lower electronic states at each minimum and top. Structures, and every value that names no other method, are from r²SCAN+rVV10 on Γ alone, at its own lattice constant. The values of HSE06+rVV10, rev-vdW-DF2, RPBE are single points at those structures, and not their own minima or saddles. HSE06's rVV10 has our DFT code's own fitted damping. RPBE has no dispersion. Each value under energies includes the change that r²SCAN+rVV10 gave on a Γ-centred 3×3 k-mesh. The periodic cell is neutral, with one guest, and the sheet free-standing, with no substrate, metal film or field. Energies are static, with no zero-point or thermal terms, and with collinear spin and no spin–orbit coupling.", "search": "The learned potential PET-MAD-S 1.6 proposed the structures: it dropped the atom on up to ten spots of each face (or of one, where they're alike) and put it at 16 random places in the sheet, all within 2.6 Å of the cell's middle, and relaxed 6 ways through, of which 1 had its minima relaxed in DFT. The minima and tops given here were then relaxed in r²SCAN+rVV10, with every atom free and the cell fixed, the tops by a climbing elastic band. The atom was also dropped on any of the usual sites that those lacked in r²SCAN+rVV10 itself. The path is the lowest over all those hops, which may be joined through copies by symmetry. Hops that looked far lower than the highest weren't climbed. No search was made for a path on which one of the sheet's atoms goes on in the guest's place, so a lower route may exist. Bands were split at their relaxed dips, which then count as stops.", "lab_check": "The barriers are unchecked, as we found no measured one for a metal's passage through a known opening. Against related measurements, mostly on supported sheets or bulk crystals, r²SCAN+rVV10 missed two of our marks. Taking a top under the free atom's energy plus 0.3 eV as passable, it gave 4 of 5 reported outcomes (3 of them inferred with DFT's help), but not the only one that was blocked, Au at bilayer silica. For K on graphene it gave a binding 46% (0.46 eV) stronger, and a height just over 7% lower, than those on graphite, against marks of 25% and 7%. It met our marks on 6 bond lengths in graphene's holes (1.2% off on average; 4 are EXAFS fits of N-doped carbon powders) and on adatoms' sites and magnetism (5 of 6 right, but not Co's site).", "known_errors": "The search can miss a lower path or minimum. A second one, with other random starts and twice the effort, moved 5 of 58 random cases' barriers by over 0.1 eV: one down by 0.4 eV (53%), and four up by 8 to 14%. Another learned potential led DFT to a barrier over 0.1 eV lower in 2 of 27 (by 4 to 5%), and to such a deeper minimum in 1 of 28 (by 7% of its binding). Cells about twice as large moved 10 barriers by 0.05 eV on average (1.5% of their mean, but 45% of the smallest), and their binding energies by up to 7%, though the cases that depend most on the k-mesh weren't among them. In 4 cases VASP, on the same structures, differed by up to 0.02 eV in the barrier (at most 8%) and up to 0.13 eV in the binding energy (29% of that one).", "definitions": "A minimum counts if the guest has pulled none of the sheet's atoms from its place, or else only where no other was found. A landing is the lowest such one that an atom dropped from that side relaxed into, which can lie within the sheet, or at which the proposed paths stopped at over 2.2 Å from the middle on that side, if the way from there has the same top. A barrier is the path's top over that landing, so it leaves out the energy to get away again afterwards. The binding energy is the free atom's and the empty sheet's, less that of the deepest minimum that counts, which needn't lie on the path. A height is over the sheet's middle plane, as that lies about the atom. The solid metal is fcc Ir. Where the atom slides on from such a landing, over humps of under 0.1 eV, to a minimum that still lies over 0.2 Å on its side, that is the landing instead.", "empty_sheet": {"cell": "W27Se54", "unstrained_lattice_constant_A": 3.299, "faces_are_alike": true, "widest_straight_channel_radius_to_the_nuclei_A": 1.98, "cell_moment_muB": {"r²SCAN+rVV10": 0.0, "HSE06+rVV10": 0.0, "rev-vdW-DF2": 0.0, "RPBE": 0.0}, "highest_filled_and_lowest_empty_level_from_the_upper_vacuum_eV": {"r²SCAN+rVV10": [-5.41, -4.29], "HSE06+rVV10": [-5.66, -4.18]}}, "free_atom_moment_muB": {"r²SCAN+rVV10": 3.0, "HSE06+rVV10": 3.0, "rev-vdW-DF2": 3.0, "RPBE": 3.0}, "outcome": "From above the atom can stop at a height of 2.6 Å, but a way that never rises more than 0.1 eV above that leads on to a minimum that is 1.36 eV lower, in r²SCAN+rVV10 on the coarser k-mesh. So that minimum is taken as the landing. A trap lies on the path, out of which the atom has to climb about 1.5 eV in r²SCAN+rVV10, more than the barrier from above. In its deepest minimum the guest has opened a bond of the sheet, and pushed one W 1.6 Å from its site. That minimum still counts, as each atom keeps at least half of its bonds.", "energies": {"barrier_from_above_eV": {"r²SCAN+rVV10": 0.95, "HSE06+rVV10": 0.82, "rev-vdW-DF2": 0.97, "RPBE": 1.04}, "binding_energy_eV": {"r²SCAN+rVV10": 4.74, "HSE06+rVV10": 5.03, "rev-vdW-DF2": 4.69, "RPBE": 3.31}, "top_over_the_free_atom_eV": {"r²SCAN+rVV10": -3.2, "HSE06+rVV10": -3.24, "rev-vdW-DF2": -3.34, "RPBE": -2.01}, "top_over_the_deepest_minimum_eV": {"r²SCAN+rVV10": 1.54, "HSE06+rVV10": 1.78, "rev-vdW-DF2": 1.35, "RPBE": 1.3}, "deepest_minimum_over_the_solid_metal_eV": {"r²SCAN+rVV10": 2.84}, "top_over_the_solid_metal_eV": {"r²SCAN+rVV10": 4.38}}, "agreement": {"barrier_from_above": "The 4 functionals span 0.22 eV (23% of r²SCAN+rVV10's value), and agree on the sign.", "binding_energy": "The 4 functionals span 1.72 eV (36% of r²SCAN+rVV10's value), and agree on the sign.", "top_over_the_free_atom": "The 4 functionals span 1.33 eV (42% of r²SCAN+rVV10's value), and agree on the sign."}, "landing_from_above": {"height_A": 1.22, "nearest_neighbours_A": {"W": [2.25, 2.79, 2.79], "Se": [2.38, 2.38, 2.72]}, "guest_hirshfeld_moment_muB": 0.26, "guest_bader_charge_e": -0.39, "sheet_bonds_opened": ["Se–W from 2.56 to 3.45 Å", "Se–W from 2.56 to 3.45 Å"], "largest_move_of_a_sheet_atom_A": 0.72, "cell_moment_muB": {"r²SCAN+rVV10": 1.0, "HSE06+rVV10": 1.0, "rev-vdW-DF2": 1.0, "RPBE": 1.0}, "highest_filled_and_lowest_empty_level_from_the_upper_vacuum_eV": {"r²SCAN+rVV10": [-5.2, -4.71], "HSE06+rVV10": [-5.49, -4.58]}}, "deepest_minimum": {"height_A": 0.0, "nearest_neighbours_A": {"Se": [2.42, 2.42, 2.55, 2.55], "W": [2.46, 2.74, 2.78]}, "guest_hirshfeld_moment_muB": 0.07, "guest_bader_charge_e": -0.21, "sheet_bonds_opened": ["Se–W from 2.56 to 4.12 Å", "Se–W from 2.56 to 4.12 Å"], "sheet_bonds_made": ["Se–W from 4.28 to 2.74 Å", "Se–W from 4.28 to 2.74 Å"], "largest_move_of_a_sheet_atom_A": 1.58, "cell_moment_muB": {"r²SCAN+rVV10": 1.0, "HSE06+rVV10": 1.0, "rev-vdW-DF2": 1.0, "RPBE": 1.0}, "highest_filled_and_lowest_empty_level_from_the_upper_vacuum_eV": {"r²SCAN+rVV10": [-4.94, -4.53], "HSE06+rVV10": [-5.19, -4.44]}}, "top_of_the_path": {"height_A": 0.66, "nearest_neighbours_A": {"W": [2.39, 2.65, 2.65], "Se": [2.45, 2.46, 2.49, 2.65]}, "guest_hirshfeld_moment_muB": 0.08, "guest_bader_charge_e": -0.3, "sheet_bonds_opened": ["Se–W from 2.56 to 4.14 Å"], "largest_move_of_a_sheet_atom_A": 0.94, "cell_moment_muB": {"r²SCAN+rVV10": 1.0, "HSE06+rVV10": 1.0, "rev-vdW-DF2": 1.0, "RPBE": 1.0}, "highest_filled_and_lowest_empty_level_from_the_upper_vacuum_eV": {"r²SCAN+rVV10": [-4.96, -4.64], "HSE06+rVV10": [-5.22, -4.52]}, "energy_of_bending_the_sheet_alone_eV": 4.81}, "path": {"about": "From above to below, in r²SCAN+rVV10, without the finer mesh. Energies count from the landing from above, and the images' include the smearing's entropy.", "steps": [{"minimum_eV": 0.0, "height_A": 1.22, "nearest_neighbours_A": {"W": [2.25, 2.79, 2.79], "Se": [2.38, 2.38, 2.72]}}, {"hop": "climbed", "top_eV": 0.91, "images_height_A": [1.22, 0.9, 0.66, 0.33, 0.0], "images_eV": [0.0, 0.45, 0.91, -0.01, -0.6], "images_cell_moment_muB": [1.0, 1.0, 1.0, 1.0, 1.0]}, {"minimum_eV": -0.6, "height_A": 0.0, "nearest_neighbours_A": {"Se": [2.42, 2.42, 2.55, 2.55], "W": [2.46, 2.74, 2.78]}}, {"hop": "climbed", "top_eV": 0.91, "images_height_A": [0.0, -0.33, -0.66, -1.03, -1.22], "images_eV": [-0.6, 0.0, 0.91, 0.32, 0.0], "images_cell_moment_muB": [1.0, 1.0, 1.0, 1.0, 1.0]}, {"minimum_eV": 0.0, "height_A": -1.22, "nearest_neighbours_A": {"W": [2.25, 2.79, 2.79], "Se": [2.38, 2.38, 2.72]}}]}, "structures": {"about": "Cartesian positions in Å, from r²SCAN+rVV10, of the guest and of 24 of the sheet's atoms about its way.", "cell": [[15.44, 8.914, 0.0], [-15.44, 8.914, 0.0], [0.0, 0.0, 17.0]], "empty": ["W 3.43 1.98 0.00", "W 0.00 1.98 0.00", "Se 1.72 0.99 1.62", "Se 1.72 0.99 -1.62", "Se 0.00 3.96 1.62", "Se 0.00 3.96 -1.62", "W -3.43 -3.96 0.00", "Se -1.72 -4.95 1.62", "Se -1.72 -4.95 -1.62", "W 0.00 -3.96 0.00", "W -1.72 -0.99 0.00", "Se 0.00 -1.98 1.62", "Se 0.00 -1.98 -1.62", "W 1.72 -0.99 0.00", "Se 3.43 -1.98 1.62", "Se 3.43 -1.98 -1.62", "W -5.15 -0.99 0.00", "Se -3.43 -1.98 1.62", "Se -3.43 -1.98 -1.62", "Se -5.15 0.99 1.62", "Se -5.15 0.99 -1.62", "W -3.43 1.98 0.00", "Se -1.72 0.99 1.62", "Se -1.72 0.99 -1.62"], "landing_from_above": ["Ir -0.52 -0.30 1.39", "W 3.45 1.99 0.07", "W -0.03 2.20 0.23", "Se 1.81 1.05 1.79", "Se 1.64 0.95 -1.37", "Se 0.03 4.20 1.73", "Se 0.00 3.98 -1.58", "W -3.48 -4.00 -0.07", "Se -1.76 -4.99 1.60", "Se -1.68 -4.95 -1.63", "W 0.04 -4.06 0.07", "W -1.97 -1.14 -0.12", "Se 0.46 -2.39 1.99", "Se 0.04 -2.03 -1.45", "W 1.89 -1.12 0.23", "Se 3.65 -2.08 1.73", "Se 3.45 -1.99 -1.58", "W -5.20 -1.01 -0.07", "Se -3.57 -2.06 1.56", "Se -3.62 -2.09 -1.82", "Se -5.20 0.97 1.60", "Se -5.13 1.02 -1.63", "W -3.50 2.07 0.07", "Se -1.84 1.59 1.99", "Se -1.73 1.05 -1.45"], "deepest_minimum": ["Ir -0.68 -0.46 0.00", "W 3.48 1.97 0.00", "W 0.08 2.17 0.00", "Se 1.80 0.99 1.59", "Se 1.80 0.99 -1.59", "Se 0.05 4.08 1.65", "Se 0.05 4.08 -1.65", "W -3.57 -4.06 0.00", "Se -1.71 -4.90 1.60", "Se -1.71 -4.90 -1.60", "W 0.11 -4.02 0.00", "W -3.14 -0.30 0.00", "Se 0.24 -2.03 1.60", "Se 0.24 -2.03 -1.60", "W 2.03 -1.09 0.00", "Se 3.63 -2.06 1.67", "Se 3.63 -2.06 -1.67", "W -5.55 -1.29 0.00", "Se -3.72 -2.11 1.65", "Se -3.72 -2.11 -1.65", "Se -5.05 0.88 1.56", "Se -5.05 0.88 -1.56", "W -3.39 2.31 0.00", "Se -1.67 1.21 1.66", "Se -1.67 1.21 -1.66"], "top_of_the_path": ["Ir -0.36 -0.37 0.77", "W 3.44 1.95 0.03", "W -0.05 2.16 0.03", "Se 1.75 0.91 1.72", "Se 1.73 0.91 -1.50", "Se -0.01 4.08 1.64", "Se 0.01 4.04 -1.67", "W -3.52 -3.97 0.00", "Se -1.75 -4.93 1.66", "Se -1.66 -4.88 -1.54", "W 0.16 -4.11 0.17", "W -2.53 -0.57 -0.20", "Se 0.51 -2.32 1.98", "Se 0.00 -1.93 -1.12", "W 2.08 -1.18 0.15", "Se 3.74 -2.10 1.74", "Se 3.58 -2.06 -1.64", "W -5.35 -1.10 -0.06", "Se -3.63 -2.01 1.59", "Se -3.66 -2.10 -1.79", "Se -5.19 0.98 1.52", "Se -5.17 0.97 -1.65", "W -3.46 2.14 -0.07", "Se -1.86 1.30 1.77", "Se -1.76 1.30 -1.76"]}, "run_times": ["relaxation with r²SCAN+rVV10 in our DFT code (3 atoms): 8 s on 8 vCPUs (AMD EPYC).", "starting structures, relaxed by the learned potential PET-MAD-S 1.6 (81 atoms): 47 s on 4 vCPUs (AMD EPYC).", "r²SCAN+rVV10 relaxations in our DFT code, with searches for lower electronic states, 9 runs (81 to 82 atoms): 143 to 1,136 s each on 16 vCPUs (AMD EPYC, Intel Xeon).", "a search for resting places and paths, by the learned potential PET-MAD-S 1.6 (82 atoms): 1,278 s on 8 vCPUs (AMD EPYC).", "r²SCAN+rVV10 climbing elastic band in our DFT code, with a search for lower electronic states at its top, 3 runs (82 atoms): 1,549 to 2,238 s each on 16 vCPUs (AMD EPYC).", "single points in our DFT code, with searches for lower electronic states, by r²SCAN+rVV10, rev-vdW-DF2, RPBE, 5 runs (1 to 82 atoms): 139 to 1,376 s each on 16 vCPUs (AMD EPYC).", "HSE06+rVV10 single point in our DFT code, started from r²SCAN+rVV10's, with searches for lower electronic states, 2 runs (82 atoms): 65 to 71 s each on one H100.", "HSE06+rVV10 single point in our DFT code, started from r²SCAN+rVV10's, with searches for lower electronic states, 3 runs (1 to 82 atoms): 32 to 59 s each on one H200.", "single points in our DFT code, with searches for lower electronic states, by r²SCAN+rVV10 (81 atoms): 615 s on 16 vCPUs (AMD EPYC).", "r²SCAN+rVV10 relaxation of the solid metal in our DFT code (1 atoms): 9 s on 8 vCPUs (AMD EPYC)."]}